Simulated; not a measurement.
{"formula": "Hf2Ir2BiSb", "space_group": "Pm", "property": "band gap", "method": {"name": "HSE06, without phonons or spin–orbit coupling, but for the values that name the coupling", "program": "dft", "known_error": "In our tests on nine compounds of Pd, Pt or Ir without moments, none an oxide, fluoride or chloride, HSE06 missed the measured gap by 0.3 eV on average, either way."}, "notes": ["In our tests on eight semiconductors of Ru or Ir, HSE06's gaps were 0.3 eV wider than measured on average, and r²SCAN's were the nearer in six.", "The change that spin–orbit coupling makes to the gap is from HSE06 made self-consistent with it.", "The remaining notes are on the crystal's structure and ground state.", "The ground state's band edges weren't searched for again with spin–orbit coupling, so its gap with that may be too wide. The ground state's two gaps alone don't show whether spin–orbit coupling has inverted the bands."], "caution": "Some of these results are doubtful; see the notes after them.", "structure": {"cell": {"a": 11.012, "b": 4.493, "c": 11.021, "beta": 109.49}, "sites": [["Hf", "1a", 0, 0, 0], ["Hf", "1a", 0.2467, 0, 0.7486], ["Hf", "1a", 0.4979, 0, 0.4952], ["Hf", "1a", 0.7467, 0, 0.2477], ["Hf", "1b", 0.1219, 0.5, 0.3691], ["Hf", "1b", 0.3712, 0.5, 0.1248], ["Hf", "1b", 0.6245, 0.5, 0.8744], ["Hf", "1b", 0.8738, 0.5, 0.6226], ["Ir", "1a", 0.0027, 0, 0.7524], ["Ir", "1a", 0.2468, 0, 0.4911], ["Ir", "1a", 0.4964, 0, 0.2516], ["Ir", "1a", 0.752, 0, 0.002], ["Ir", "1b", 0.1232, 0.5, 0.1231], ["Ir", "1b", 0.3686, 0.5, 0.8737], ["Ir", "1b", 0.6245, 0.5, 0.6189], ["Ir", "1b", 0.8678, 0.5, 0.3682], ["Bi", "1a", 0.4978, 0, 0.999], ["Bi", "1a", 0.749, 0, 0.7486], ["Bi", "1a", 0.9976, 0, 0.4972], ["Bi", "1b", 0.3729, 0.5, 0.6225], ["Sb", "1a", 0.2474, 0, 0.2468], ["Sb", "1b", 0.1227, 0.5, 0.874], ["Sb", "1b", 0.6223, 0.5, 0.372], ["Sb", "1b", 0.8733, 0.5, 0.1231]], "relaxed_in": "r²SCAN", "starting_structure": "a calculated one from the Open Quantum Materials Database"}, "values": {"band_gap_eV": 0.8, "gap_type": "direct", "valence_top_at": "Γ", "conduction_bottom_at": "Γ", "least_direct_gap_eV": 0.8, "band_gap_with_spin_orbit_eV": 0.67, "least_direct_gap_with_spin_orbit_eV": 0.67}, "ground_state": {"method": "r²SCAN", "program": "dft", "energy_above_hull_meV_per_atom": 0, "band_gap_eV": 0.49, "band_gap_with_spin_orbit_eV": 0.36, "magnetic_order": "none"}, "notes_on_the_results": {"notes": ["In so narrow a gap the coupling may have inverted the bands, which this calculation doesn't check."]}, "run_times": {"this_property": ["HSE06 single point with band energies, 2 runs (24 atoms): 91 s (18 k-points, bands at 6 k-points) and 2.9 min (48 k-points, bands at 5 k-points) on 32 vCPUs (Intel Xeon).", "HSE06 single point with band energies (24 atoms, 12 k-points, bands at 6 k-points): 2.8 min on 16 vCPUs (Intel Xeon).", "HSE06+SOC single point (24 atoms, 18 k-points): 12 min on 32 vCPUs (Intel Xeon).", "Together these used 9.2 vCPU-hours."]}}